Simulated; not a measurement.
{"formula": "In4SbTe3", "space_group": "I4/mmm", "property": "electric field gradients and quadrupole couplings", "method": {"name": "r²SCAN+rVV10", "program": "dft", "known_error": "In our tests on 74 crystals, 83 quadrupole couplings of various elements lay typically 10% from the measured ones, and within 25% four times in five, though small ones can be far off."}, "notes": ["Spin–orbit coupling is left out, which can move the gradients at and beside In, Sb and Te. In our tests it moved some heavy elements' by next to nothing, and Bi's in Bi₂Se₃ by over half."], "caution": "Some of these results are doubtful; see the notes after them.", "structure": {"cell": {"a": 6.142, "c": 12.314}, "sites": [["In", "4c", 0, 0.5, 0], ["In", "4e", 0, 0, 0.2454], ["Sb", "2a", 0, 0, 0], ["Te", "2b", 0, 0, 0.5], ["Te", "4d", 0, 0.5, 0.25]], "relaxed_in": "r²SCAN+rVV10", "starting_structure": "a calculated one from the Materials Project"}, "values": {"sites": null}, "ground_state": {"method": "r²SCAN+rVV10", "program": "dft", "energy_above_hull_meV_per_atom": 42, "magnetic_order": "none"}, "notes_on_the_results": {"notes": ["The gradients are for atoms at rest. Vzz is the tensor's principal value of largest size, in 10²¹ V/m², and η its asymmetry. C_Q is the size of eQVzz/h, for ¹²¹Sb, which has spin 5/2 and Q = −543 mb (Stone, IAEA, INDC(NDS)-0833, 2021). A site's number counts its element's sites in the structure's order. None is given as a value, since a gradient at Sb didn't settle.", "The gradient at Sb didn't settle, since its Vzz of about +0.55 changes by 0.77 on a coarser mesh of k-points.", "Vzz at other sites: In1 −6.07, In2 −2.88, Te1 +2.61, Te2 −1.87. Vzz at Te1 is unsure, since it changes much with the k-points.", "At another element's site that isn't called unsure, a coarser mesh of k-points may change the gradient by up to a quarter, or by 0.04 × 10²¹ V/m² where it is small."]}, "run_times": {"this_property": ["r²SCAN+rVV10 single point with electric field gradients, 2 runs (8 atoms): 12 s (864 k-points) and 14 s (2,025 k-points) on 16 vCPUs (AMD EPYC)."]}}